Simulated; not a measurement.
{"formula": "Ag2O", "space_group": "Pn-3m", "property": "point defect", "of": {"defect": "O vacancy"}, "method": {"name": "DD-RSH-CAM supercell at one k-point, with the atoms held where r²SCAN left them after a search in PBEsol, and corrected for its size", "program": "VASP 6.6.1, with our DFT code for the band gap and the permittivities, and pydefect 0.10.1 for the correction", "known_error": "Seven anion vacancies' levels were 0.2 eV from measured ones on average."}, "notes": ["Those differ slightly, which adds to the error of any difference between the runs, and can by itself fail a check.", "In our tests on nine oxides of Zn, Cd or main-group metals, DD-RSH-CAM's gap was always wider than the measured one, by 0.7 eV on average. So this gap may be too wide, and levels may lie nearer one edge or both than is given.", "The remaining notes are on the crystal's structure and ground state.", "r²SCAN puts Cu's and Ag's filled d levels too high, so such a compound's gap is typically 0.8 to 1.5 eV too narrow, and can close."], "caution": "Some of these results are doubtful; see the notes after them.", "structure": {"origin_choice": 2, "cell": {"a": 4.757}, "sites": [["Ag", "4b", 0, 0, 0], ["O", "2a", 0.25, 0.25, 0.25]], "relaxed_in": "r²SCAN", "starting_structure": "a measured one from the Crystallography Open Database"}, "values": {"host_band_gap_eV": 1.52, "stable_charges": [0], "further_charges_may_be_stable": true, "transition_levels": []}, "ground_state": {"method": "r²SCAN", "program": "our DFT code", "energy_above_hull_meV_per_atom": 0, "magnetic_order": "none"}, "notes_on_the_results": {"notes": ["Charges from +2 to 0 were calculated, in a supercell of 48 atoms whose images lie 9.5 Å apart. There, at one mean-value k-point, away from Γ, VASP relaxed six defect structures with PBEsol, and then, with r²SCAN, the best at each charge that the defect held. A relaxation stops, often at its first step in the second functional, once it is predicted to gain under 4 meV more in the first or 8 meV in the second, and that gain is counted. One that runs out of steps may have up to 50 meV left. The size correction (after Kumagai and Oba) uses a static permittivity of 6.9, from our DFT code's perturbation theory with r²SCAN. That functional gives this crystal a direct gap of only 0.24 eV, so the permittivity is a rough one, from a coarse k-mesh that avoids the points of high symmetry.", "VASP then ran DD-RSH-CAM on one of the defect's structures and on the perfect cell, with the atoms held. Those are the states that were stable in r²SCAN or might become so, and the hybrid hasn't tested any other charge. The valence-band top is the perfect cell's highest level, moved by r²SCAN's step from its k-point to the true top, and the gap of 1.5 eV is DD-RSH-CAM's by our DFT code. DD-RSH-CAM's share of exact exchange falls from 100% at short range to 16% at long range, which is the inverse of the crystal's electronic permittivity, and is half way between at 0.4 Å.", "The defect is neutral at every Fermi level, with no level found in the gap. No positive state was found to be stable in the gap. No negative state was found to be stable in the gap.", "Counting from the valence-band top, the study from r²SCAN's energies, in HSE06's gap of 1.1 eV, has no level in the gap.", "At a charge of 0, its 4 nearest Ag (at first 2.06 Å away) move about 0.35 Å inwards.", "No run was made at a negative charge, since the search stops where PBEsol shows no level of the defect's own for more electrons, so such a state isn't ruled out."]}, "run_times": {"this_property": ["Our DFT code, r²SCAN DFPT permittivity and Born charges with their ground state (6 atoms, 500 k-points, further k-points of its own for the field's response): 36 s on 16 vCPUs (AMD EPYC).", "Our DFT code, RPA@r²SCAN dielectric matrix at one q-point with its ground state (6 atoms, 4 k-points, 966 empty bands, 150 eV screening cutoff): 7 s on 16 vCPUs (AMD EPYC).", "Our DFT code, DD-RSH-CAM single point (6 atoms, 128 k-points): 19 s on 16 vCPUs (AMD EPYC).", "Our DFT code, r²SCAN single point (6 atoms, 5×5×5 k-mesh): 7 s on 4 vCPUs (Intel Xeon).", "Our DFT code, HSE06 single point (6 atoms, 128 k-points): 10 s on 16 vCPUs (AMD EPYC).", "Our DFT code, r²SCAN single point with band energies (6 atoms, 256 k-points, bands at 4 k-points): 9 s on 4 vCPUs (Intel Xeon).", "Our DFT code, r²SCAN DFPT permittivity and Born charges with their ground state (6 atoms, 5×5×5 k-mesh): 2.3 min on 4 vCPUs (Intel Xeon).", "Our DFT code, r²SCAN DFPT Γ-point phonons with their ground state (6 atoms, 5×5×5 k-mesh): 10 min on 4 vCPUs (Intel Xeon).", "pydefect, finite-size charge corrections, 3 runs: 2 to 3 s each on 4 vCPUs (AMD EPYC), summing to 7 s.", "Its runs, timed or not, include those on the perfect crystal, and the semilocal search for the defect's structures."]}}